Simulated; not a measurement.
{"property": "adsorption energy", "adsorbate": "SiH2I2", "adsorbate_name": "diiodosilane", "adsorbate_formula": "H2I2Si", "surface": "Ru(0001), with a full layer of H in fcc hollows", "series": ["Adsorption of the disubstituted silanes, SiH2X2, on Ru(0001), with a full layer of H in fcc hollows, changing the group X", "Adsorption of SiH2I2 on Ru(0001), changing how the surface is ended"], "definition": "The energy of the slab with one adsorbate, less those of the relaxed clean slab and the free adsorbate, so that a negative one means binding. It has no zero-point, thermal or spin–orbit term.", "method": "Plane-wave PAW DFT, with a dipole correction and Gaussian smearing of 0.2 eV, extrapolated to none. r²SCAN+rVV10 relaxed the slabs at a cutoff of 570 eV with a shifted 2×2 mesh, and their energies are single points with a shifted 3×3 mesh. rev-vdW-DF2 and vdW-DF2 each relaxed the lowest structure and its references again, with no search of its own (so a looser form may be lower in it) and with the slab scaled to its own lattice, at 510 eV (570 for vdW-DF2). The free adsorbate is in a box, at Γ with 0.01 eV of smearing. The DFT code's cutoffs are the middle of a smooth edge, and its single points have its search for lower electronic states. The slab's runs have no spin.", "slab": "The slab was cut from the bulk crystal, with 4 atomic layers. The lowest 2 are held at the bulk's places. Its cell has 64 Ru and 16 H, and one adsorbate on one side, which is 0.99 per nm².", "search": "The learned potential PET-MAD with D3 and another learned potential proposed poses from 208 starts and 48 further moves. DFT took a few steps in 10 trials, and went on to relax 4. The search was for the whole molecule, and didn't look for its reactions, whose products may lie much lower. Starts were put in contact, so a barrier may lie between the gas and a structure here.", "known_errors": "This sort of face wasn't checked against measurements. On others r²SCAN+rVV10 mostly bound small adsorbates too strongly, with mean errors of 23% for atoms, radicals and CO on bare metals, 31% for other molecules there and 41% on bare conducting compounds. Against the RPA on its own structures, on Cu, Ru, Mo and TiN, r²SCAN+rVV10 bound molecules more strongly by 0.42 eV on average (44%, in 38 cases), and atoms and radicals by 0.45 eV (12%, in 17). rev-vdW-DF2 did so by 21% and 13%. In 70 random cases, two searches that were at least as thorough as this one differed by over 0.05 eV in five (by up to 1.2 eV, or about 50%), and in a sixth only one of them found a minimum with the molecule whole. So a lower structure is missed in a few per cent or more. In 25 cases, 1.3 to 2 times the area moved the energy by 0.02 eV on average (1%), and 0.19 at most. On ten metallic faces two more held layers moved CO's and O's energies by 0.06 eV on average (2%), and by 0.13 at most.", "adsorption_energy_eV": {"r²SCAN+rVV10": -0.52, "rev-vdW-DF2": -0.45, "vdW-DF2": -0.43}, "agreement": "The 3 functionals agree on the sign. They span 0.09 eV, or 17% of r²SCAN+rVV10's value.", "log10_of_the_desorption_rate_per_s": {"about": "Only an estimate, which takes the binding energy for the barrier. Its prefactor of 1e16 per second is assumed, and could be off by two or three powers of ten. Each 0.1 eV of error in the energy is about another, and r²SCAN+rVV10 mostly binds too strongly, so the true rate is probably higher, and may lie outside the range. A reaction may come first.", "150 °C": {"r²SCAN+rVV10": 10, "range_over_the_functionals": [10, 11]}, "300 °C": {"r²SCAN+rVV10": 11, "range_over_the_functionals": [11, 12]}}, "in_r²SCAN+rVV10": {"geometry": {"about": "A bond here is a distance within 0.4 Å of the sum of two covalent radii, or 0.3 Å with H.", "binding": "No atom of it is within bonding distance of the surface, and it has no ordinary hydrogen bond.", "pair_that_comes_nearest_to_a_bond_ang": {"adsorbate I to surface Ru": 4.11}, "height_of_its_lowest_I_over_the_outermost_Ru_ang": 4.1, "its_most_changed_bonds_free_and_adsorbed_ang": {"Si–H": [[1.475, 1.479], [1.475, 1.476]], "I–Si": [[2.435, 2.439], [2.435, 2.438]]}, "largest_move_in_the_slab_but_for_H_ang": {"Ru": 0.0}, "shortest_distance_to_its_periodic_images_ang": 6.81}, "parts_of_the_energy_eV": {"straining_the_slab": 0.0, "straining_the_adsorbate": 0.0, "joining_the_two_in_those_shapes": -0.52}, "rVV10's_term_within_the_whole_eV": -0.41, "bader_charges_e": {"net_on_the_adsorbate's_atoms": 0.02}, "dipole_of_the_free_adsorbate_debye": 0.78, "work_function_clean_and_covered_eV": [5.08, 4.91], "d_band_centre_of_the_clean_site_from_the_fermi_level_eV": {"Ru": -1.82}, "vibrations": {"about": "Harmonic and unscaled. The slab is fixed. Modes against the surface are rough, and those under 100 cm⁻¹ aren't listed.", "free_per_cm": [2261, 2242, 929, 792, 664, 497, 395, 326], "adsorbed_per_cm": [2254, 2220, 910, 777, 659, 487, 388, 323], "change_of_zero_point_energy_on_adsorption_eV": 0.0}, "structure": {"about": "In Å, from the slab's nearest atom, with z along the outward normal.", "cell_ang": [[10.788, 0.0, 0.0], [-5.394, 9.343, 0.0], [0.0, 0.0, 28.0]], "adsorbate": ["Si 2.09 1.08 3.24", "H 1.21 0.71 2.11", "H 1.44 0.84 4.55", "I 2.58 3.47 3.07", "I 4.11 -0.27 3.11"], "nearest_atoms_of_the_slab": ["H 0.00 0.00 0.00", "H 1.35 2.34 0.00", "H 2.70 0.00 0.00", "Ru 1.36 0.79 -1.03", "H 2.71 4.70 -0.01", "H 5.41 0.00 0.00", "H 4.07 2.34 0.01", "H -1.34 2.34 0.01", "H 1.36 -2.33 0.01", "H 4.05 -2.33 0.01"]}}, "as_the_other_functionals_relaxed_it": {"rev-vdW-DF2": {"lattice_longer_by_percent": 0.5, "distance_from_its_I_to_Ru_ang": 4.15}, "vdW-DF2": {"lattice_longer_by_percent": 3.6, "distance_from_its_I_to_Ru_ang": 4.34}}, "orbital_levels_from_the_vacuum_eV": {"about": "An empty level within 1.2 eV of the vacuum is left out.", "r²SCAN+rVV10": {"free_adsorbate": {"highest_filled": -6.93, "lowest_empty": -2.03}}}, "runs_below": "They are those on the slab with its adsorbate, and any that ran out of memory. The references' had like inputs, and are left out with their warnings. The first steps were stopped after six on purpose, which the DFT code can call a failure.", "run_times": ["relaxations with a learned potential, and not DFT (85 atoms): 15 s on one shared H100.", "search for poses with the learned potential PET-MAD-S 1.6.0 and D3 (85 atoms): 901 s on 16 vCPUs (AMD EPYC).", "r²SCAN+rVV10 first steps from several poses in the DFT code, 3 runs (85 atoms): 461 to 681 s each on 8 vCPUs (AMD EPYC).", "r²SCAN+rVV10 relaxation, 2 runs (85 atoms): 90 to 261 s each on 8 vCPUs (AMD EPYC, Intel Xeon).", "r²SCAN+rVV10 forces at displaced structures, for vibrations, in the DFT code (85 atoms): 3,499 s on 8 vCPUs (Intel Xeon).", "r²SCAN+rVV10 single point, 3 runs (85 atoms): 381 to 562 s each on 8 vCPUs (AMD EPYC, Intel Xeon).", "rev-vdW-DF2 relaxation (85 atoms): 201 s on 8 vCPUs (Intel Xeon).", "rev-vdW-DF2 single point (85 atoms): 180 s on 8 vCPUs (Intel Xeon).", "vdW-DF2 relaxation (85 atoms): 312 s on 8 vCPUs (AMD EPYC).", "vdW-DF2 single point (85 atoms): 89 s on 8 vCPUs (AMD EPYC)."]}